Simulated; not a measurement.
{"material": "amorphous SiO₂/largely crystalline HfO₂ with an oxide layer of 75% Ti and 25% In", "family": "dipole layers between amorphous silica and largely crystalline hafnia", "design": {"dopant": "In", "codopant": "Ti", "share": 75}, "added_cations_1e14_per_cm2": {"In": 1.81, "Ti": 5.44}, "method": "Learned potentials made this structure. NEP89 quenched the two films, and PET-MAD relaxed them, and then, with every mass set to 25 u, melted the middle of the stack at 5000 K, held it at 3200 K for 4.5 ps, cooled it to 1400 K in 9 ps and then to 100 K, and relaxed it. r²SCAN at 500 eV (PAW, Γ point, dipole correction) then relaxed it for up to 12 steps, towards 0.12 eV/Å. Atoms tagged 0 stayed where the potentials put them, and those tagged 2 moved as one body. The undoped stacks' and crystalline oxides' values were calculated beforehand in the DFT code, with the same PAW files. A threshold shift is the vacuum step of a blank, which is the same stack with a layer of HfO₂, less this stack's.", "check_against_measurements": "This method missed its check: for six elements, differences between mean shifts were 0.32 V off, where 0.25 was allowed and predicting no change gives 0.44. That supports a large change's direction, and not its size. The other quantities are unchecked. No measured shift was compared for In. Measured with Ti alone, in other stacks: about +0.25 V for 1 nm of its oxide (Maeng et al., Applied Physics Letters 96, 082905, 2010).", "limits": "There is no silicon channel, gate metal or fixed charge, and the layer was put at the interface by hand. The potentials have no explicit long-range electrostatics. PET-MAD's energies favour large dipoles more than r²SCAN's do, so it probably exaggerates differences between layers. The slab's free faces can set its gap. The melt's height is fixed by an assumed volume for each oxide, which the added thickness mostly repeats.", "note": "This is one small glass. Its step scatters from glass to glass by 0.6 to 1.2 V, depending on the layer, so only the mean of many is a prediction. A state's shares are as the DFT code divides it among the atoms, and another division would give other shares.", "zero_of_the_shifts": "The blank only adds HfO₂ to HfO₂, which should shift nothing, yet its vacuum step lies 0.26 ± 0.05 V from that of the stack with no layer, for an unknown cause. So the zero of these shifts is unsure by about that much, and those from the blank were mostly more negative than the measured ones. This layer's mean shift is negative from the blank and positive from the stack with no layer, so the calculation doesn't show which way it moves a threshold.", "threshold_shift_of_all_cells_V": {"mean": -0.133, "standard_error": 0.06, "cells": 127, "mean_from_the_stack_with_no_layer": 0.128}, "r2SCAN": {"vacuum_step_hafnia_less_silica_eV": -1.289, "slab_gap_eV": 3.192, "highest_filled_state_shares": {"Si": 0.0, "O": 0.94, "Hf": 0.05, "Ti": 0.01, "In": 0.0}, "lowest_empty_state_shares": {"Si": 0.0, "O": 0.19, "Hf": 0.04, "Ti": 0.77, "In": 0.0}, "threshold_shift_V": -0.793, "largest_force_left_eV_per_angstrom": 0.077, "dopants": {"In": {"effective_coordination_number": 4.61, "oxygen_bond_angstrom": 2.117, "share_of_its_oxygens_on_Si": 0.67, "share_of_its_oxygens_on_Hf": 0.11}, "Ti": {"effective_coordination_number": 4.79, "oxygen_bond_angstrom": 1.909, "share_of_its_oxygens_on_Si": 0.32, "share_of_its_oxygens_on_Hf": 0.6}}, "Si_O_Si_bridges": 41, "oxygens_on_one_Si": 14, "O_O_bonds": 0}, "structure_from_the_learned_potentials": {"cell_angstrom": [10.5, 10.5, 29.0], "elements": "Si Si Si O O Si O Si O O O O O Si O Si O Si O O O Si O O Si O O O O O Si Si Si O Si Si O Si O O O O Si O Si O O O O O Si Si O O O Si Si O O O Si O O Si O O O O O O O O Hf O O O Hf O O O O O O O O O O O Hf Hf O O O O Hf O Hf Hf Hf Hf Hf O O O O Hf O Hf O Hf Hf O O O O Hf O O Hf O Hf Hf Hf O O Hf Hf O Hf Hf O O O O Hf O O O O O O O O O Ti O O O Ti O In O O O Ti Ti O Ti O O Ti O O O In O O", "tags": "10000010011110101010001000001111110011000001101000111111111011110110100012221221221222211111122111212121121212221121112221122111221221211122122111111111111111111111111", "positions_angstrom": [[4.906, 7.61, 11.548], [4.351, 6.326, 9.009], [2.448, 8.462, 8.16], [2.838, 4.144, 6.32], [7.627, 9.33, 5.462], [5.653, 1.527, 7.909], [5.28, 0.614, 9.173], [7.677, 0.293, 6.157], [6.146, 0.677, 6.59], [6.555, 4.243, 10.813], [5.333, 8.313, 15.795], [4.271, 6.307, 10.665], [8.316, 3.726, 15.723], [7.079, 5.138, 6.262], [6.994, 8.947, 13.889], [1.261, 4.443, 6.57], [1.108, 3.898, 10.995], [0.442, 7.311, 6.511], [4.674, 8.883, 10.622], [1.574, 8.473, 6.777], [0.241, 3.421, 5.769], [9.214, 2.897, 6.085], [8.975, 7.57, 12.902], [8.537, 1.519, 5.426], [8.112, 7.9, 6.092], [5.745, 7.101, 8.85], [7.882, 7.853, 7.713], [10.353, 6.924, 7.961], [9.238, 4.125, 9.924], [0.06, 10.476, 11.658], [0.099, 7.557, 9.444], [9.302, 10.098, 10.724], [7.651, 8.425, 12.542], [0.345, 6.172, 10.235], [7.291, 6.694, 8.702], [4.309, 4.074, 6.998], [6.15, 2.568, 15.102], [6.696, 9.086, 15.454], [3.362, 9.729, 8.508], [4.557, 2.524, 7.311], [8.149, 4.062, 5.701], [8.451, 0.153, 7.574], [8.473, 1.536, 8.443], [9.568, 8.706, 9.903], [4.165, 10.189, 9.829], [7.405, 5.312, 7.854], [1.505, 8.359, 9.457], [3.285, 7.091, 8.074], [7.002, 2.208, 8.513], [9.685, 7.836, 5.658], [5.262, 1.216, 14.863], [8.044, 4.854, 10.82], [7.993, 9.706, 11.613], [2.292, 6.846, 17.73], [8.017, 6.367, 10.098], [1.0, 10.056, 12.905], [3.51, 1.226, 12.406], [9.013, 0.948, 9.864], [2.201, 0.633, 13.137], [4.376, 4.826, 8.433], [1.399, 4.371, 12.55], [6.469, 7.492, 11.876], [3.575, 2.794, 12.172], [0.301, 4.602, 9.738], [0.984, 4.418, 8.19], [3.414, 0.532, 10.943], [4.827, 0.845, 13.348], [9.368, 2.627, 7.683], [6.464, 0.249, 15.502], [7.318, 6.586, 5.528], [1.026, 5.926, 5.932], [5.529, 4.662, 6.073], [0.902, 10.134, 19.413], [3.602, 6.59, 21.752], [6.09, 1.344, 23.511], [3.602, 10.09, 21.753], [5.888, 3.172, 19.377], [6.132, 6.591, 21.554], [0.885, 6.586, 21.575], [4.849, 4.872, 19.767], [6.089, 4.842, 23.508], [3.29, 1.336, 23.572], [5.188, 1.368, 19.997], [8.529, 8.338, 23.574], [0.844, 4.837, 23.531], [6.089, 8.347, 23.504], [8.859, 3.083, 21.759], [8.579, 4.903, 12.372], [6.096, 10.141, 19.351], [0.416, 10.404, 16.205], [4.925, 8.357, 19.924], [4.441, 10.058, 18.116], [7.668, 6.043, 14.779], [6.131, 10.097, 21.55], [2.141, 6.587, 23.154], [10.24, 6.352, 17.943], [1.094, 6.54, 19.476], [3.6, 4.89, 17.796], [9.977, 1.335, 22.054], [8.734, 4.747, 18.367], [7.382, 10.088, 23.139], [2.179, 1.434, 19.127], [0.886, 10.088, 21.573], [7.705, 6.42, 17.857], [10.27, 3.405, 17.807], [2.141, 3.086, 23.154], [2.066, 9.89, 17.56], [9.974, 4.835, 22.057], [7.165, 0.763, 18.149], [7.382, 6.588, 23.141], [2.141, 10.088, 23.155], [8.858, 10.086, 21.757], [2.277, 8.378, 19.718], [2.15, 4.721, 19.32], [6.134, 3.086, 21.551], [0.904, 3.021, 19.455], [10.142, 4.823, 19.964], [4.033, 1.112, 15.864], [7.382, 3.084, 23.14], [3.289, 8.337, 23.57], [4.72, 4.84, 22.035], [0.478, 3.349, 15.778], [6.284, 6.633, 19.382], [0.886, 3.082, 21.572], [3.605, 3.089, 21.755], [8.975, 8.144, 17.957], [7.709, 1.831, 16.499], [10.23, 8.248, 19.826], [4.719, 8.341, 22.033], [4.722, 1.34, 22.034], [5.218, 5.076, 16.31], [0.845, 8.339, 23.531], [8.528, 4.834, 23.572], [5.539, 5.009, 13.743], [9.975, 8.338, 22.056], [0.194, 8.185, 16.259], [10.291, 1.34, 19.981], [2.046, 4.46, 16.509], [0.846, 1.339, 23.531], [8.532, 1.334, 23.573], [7.356, 4.851, 19.818], [8.859, 6.587, 21.762], [3.288, 4.839, 23.569], [9.961, 10.019, 17.986], [9.159, 5.957, 13.732], [4.069, 7.508, 12.922], [4.247, 2.939, 18.013], [2.849, 5.184, 12.586], [0.979, 6.595, 16.282], [9.575, 1.446, 15.948], [4.676, 6.634, 14.867], [0.219, 10.027, 14.291], [7.286, 3.287, 17.914], [2.452, 6.892, 14.948], [2.142, 6.947, 13.153], [3.593, 8.354, 18.446], [1.589, 1.635, 16.437], [6.662, 4.539, 15.225], [7.404, 8.483, 19.265], [4.656, 6.788, 18.114], [3.18, 1.086, 17.487], [10.359, 5.441, 15.34], [7.958, 8.866, 16.399], [0.984, 3.397, 13.775], [4.825, 4.356, 11.937], [0.606, 5.829, 12.92], [1.565, 8.552, 12.581]]}, "structure_after_r2SCAN": {"cell_angstrom": [10.5, 10.5, 29.0], "elements": "Si Si Si O O Si O Si O O O O O Si O Si O Si O O O Si O O Si O O O O O Si Si Si O Si Si O Si O O O O Si O Si O O O O O Si Si O O O Si Si O O O Si O O Si O O O O O O O O Hf O O O Hf O O O O O O O O O O O Hf Hf O O O O Hf O Hf Hf Hf Hf Hf O O O O Hf O Hf O Hf Hf O O O O Hf O O Hf O Hf Hf Hf O O Hf Hf O Hf Hf O O O O Hf O O O O O O O O O Ti O O O Ti O In O O O Ti Ti O Ti O O Ti O O O In O O", "tags": "10000010011110101010001000001111110011000001101000111111111011110110100012221221221222211111122111212121121212221121112221122111221221211122122111111111111111111111111", "positions_angstrom": [[4.827, 7.655, 11.549], [4.351, 6.326, 9.009], [2.448, 8.462, 8.16], [2.838, 4.144, 6.32], [7.627, 9.33, 5.462], [5.653, 1.527, 7.909], [5.266, 0.636, 9.18], [7.677, 0.293, 6.157], [6.146, 0.677, 6.59], [6.478, 4.308, 10.811], [5.205, 8.466, 15.688], [4.223, 6.348, 10.654], [7.822, 4.044, 16.279], [7.079, 5.138, 6.262], [6.866, 9.138, 13.767], [1.261, 4.443, 6.57], [1.009, 3.906, 10.98], [0.442, 7.311, 6.511], [4.666, 8.928, 10.615], [1.574, 8.473, 6.777], [0.241, 3.421, 5.769], [9.214, 2.897, 6.085], [8.867, 7.658, 12.896], [8.537, 1.519, 5.426], [8.112, 7.9, 6.092], [5.745, 7.101, 8.85], [7.882, 7.853, 7.713], [10.353, 6.924, 7.961], [9.17, 4.147, 9.884], [0.04, 10.515, 11.556], [0.092, 7.565, 9.437], [9.268, 10.107, 10.671], [7.548, 8.493, 12.488], [0.302, 6.178, 10.225], [7.291, 6.694, 8.702], [4.309, 4.074, 6.998], [6.057, 2.704, 15.117], [6.563, 9.235, 15.334], [3.362, 9.729, 8.508], [4.557, 2.524, 7.311], [8.149, 4.062, 5.701], [8.451, 0.153, 7.574], [8.473, 1.536, 8.443], [9.561, 8.726, 9.848], [4.139, 10.222, 9.829], [7.405, 5.312, 7.854], [1.513, 8.341, 9.464], [3.285, 7.091, 8.074], [7.002, 2.208, 8.513], [9.685, 7.836, 5.658], [5.128, 1.371, 14.849], [7.987, 4.87, 10.801], [7.927, 9.715, 11.499], [1.891, 7.018, 17.717], [7.999, 6.395, 10.108], [0.882, 10.192, 12.885], [3.418, 1.314, 12.359], [9.0, 0.98, 9.855], [2.12, 0.72, 13.105], [4.376, 4.826, 8.433], [1.28, 4.452, 12.511], [6.385, 7.497, 11.889], [3.467, 2.869, 12.069], [0.24, 4.613, 9.712], [0.984, 4.418, 8.19], [3.358, 0.561, 10.923], [4.723, 0.99, 13.336], [9.368, 2.627, 7.683], [6.307, 0.38, 15.454], [7.318, 6.586, 5.528], [1.026, 5.926, 5.932], [5.529, 4.662, 6.073], [0.529, 10.36, 19.343], [3.159, 6.806, 21.685], [5.646, 1.56, 23.444], [3.159, 10.306, 21.687], [5.514, 3.387, 19.379], [5.689, 6.807, 21.488], [0.442, 6.802, 21.509], [4.41, 5.123, 19.722], [5.645, 5.058, 23.442], [2.847, 1.552, 23.505], [4.841, 1.559, 19.913], [8.086, 8.554, 23.508], [0.401, 5.053, 23.465], [5.646, 8.563, 23.438], [8.416, 3.299, 21.693], [8.528, 4.901, 12.345], [5.681, 10.302, 19.31], [0.161, 10.55, 16.111], [4.47, 8.564, 19.853], [4.07, 10.264, 18.048], [7.467, 6.055, 14.661], [5.688, 10.313, 21.484], [1.698, 6.804, 23.088], [9.842, 6.653, 17.802], [0.626, 6.732, 19.407], [3.246, 5.133, 17.829], [9.533, 1.551, 21.988], [8.317, 4.873, 18.212], [6.939, 10.304, 23.072], [1.796, 1.639, 19.042], [0.443, 10.304, 21.507], [7.308, 6.625, 17.821], [10.052, 3.653, 17.712], [1.698, 3.302, 23.088], [1.76, 10.065, 17.512], [9.53, 5.051, 21.99], [6.913, 0.556, 18.017], [6.939, 6.804, 23.075], [1.698, 10.304, 23.089], [8.415, 10.302, 21.691], [1.829, 8.592, 19.664], [1.746, 4.932, 19.275], [5.69, 3.302, 21.485], [0.531, 3.221, 19.401], [9.709, 5.051, 19.867], [3.891, 1.347, 15.853], [6.938, 3.301, 23.074], [2.846, 8.554, 23.504], [4.277, 5.056, 21.969], [0.378, 3.492, 15.737], [5.848, 6.817, 19.307], [0.443, 3.298, 21.506], [3.161, 3.305, 21.689], [8.494, 8.352, 18.025], [7.487, 1.923, 16.638], [9.781, 8.452, 19.797], [4.276, 8.557, 21.966], [4.278, 1.556, 21.968], [4.992, 5.233, 16.372], [0.402, 8.555, 23.465], [8.085, 5.051, 23.506], [5.239, 5.081, 13.777], [9.532, 8.554, 21.99], [0.183, 8.368, 15.906], [9.89, 1.537, 19.895], [1.84, 4.616, 16.462], [0.402, 1.555, 23.465], [8.088, 1.55, 23.507], [6.881, 5.058, 19.666], [8.416, 6.803, 21.696], [2.845, 5.055, 23.503], [9.683, 10.11, 17.861], [9.002, 6.025, 13.689], [3.934, 7.596, 12.885], [3.902, 3.148, 17.987], [2.719, 5.266, 12.52], [0.691, 6.759, 16.21], [9.314, 1.663, 15.954], [4.471, 6.781, 14.87], [-0.032, 10.363, 14.175], [7.2, 3.029, 18.365], [2.314, 6.907, 14.926], [2.004, 7.015, 13.134], [3.137, 8.585, 18.386], [1.39, 1.753, 16.332], [6.353, 4.678, 15.273], [6.968, 8.614, 19.32], [4.259, 7.044, 17.982], [2.934, 1.307, 17.434], [10.094, 5.495, 15.281], [7.846, 8.947, 16.236], [0.877, 3.491, 13.747], [4.718, 4.435, 11.907], [0.482, 5.906, 12.882], [1.409, 8.656, 12.713]]}, "run_times": ["melt and quench of 2 cells with the learned potential PET-MAD, 64 runs (167 atoms): 2,274 to 6,223 s each on 4 vCPUs (AMD EPYC, Intel Xeon).", "r²SCAN relaxation, 128 runs (167 atoms): 106 to 886 s each on 16 vCPUs (AMD EPYC, Intel Xeon).", "HSE06 single point, 4 runs (167 atoms): 436 to 831 s each on 16 vCPUs (AMD EPYC, Intel Xeon)."]}